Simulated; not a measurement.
{"formula": "C9H17B10NO", "space_group": "P-1", "property": "relaxed structure and formation energy", "method": {"name": "r²SCAN+rVV10", "program": "dft", "known_error": "On molecular and organic crystals with hydrogen in our tests, none with a Hubbard U, it put 14 formation energies 0.1 eV per atom below their measured enthalpies, and made volumes 5% too small, on average. Its competing phases and elements may have used any of our builds. Put on one zero, their energies agreed within 0.13 meV per atom in nine of ten, but about one magnetic run in fifty ended in another state."}, "notes": ["The hull is built from a list of measured and predicted phases of these elements, in the same method. Most of those were relaxed by a learned potential and then loosely by DFT, which in a few left the potential's cell as it was.", "The formation energy leaves out zero-point energy, which matters with so much hydrogen, and in our tests those of compounds rich in N–H bonds lay 0.06 to 0.19 eV per atom below their measured enthalpies.", "The cohesive energy is relative to free atoms, and not to free molecules.", "An organic compound can lie far above the hull and still keep, since its bonds change only over high barriers.", "The groups are judged by their atoms' distances, and leave out bonds to metals.", "A label such as C1 counts that element's sites, in the structure's order.", "The formation energy is relative to graphite, H₂ molecules, α-rhombohedral B, O₂ molecules and N₂ molecules.", "Our list of phases has no other structure of this formula, so none was compared.", "In a crystal of molecules, the gap in r²SCAN+rVV10 was typically 35 to 45% narrower than by G₀W₀ in our tests."], "values": {"formation_energy_eV_per_atom": -0.133, "energy_above_hull_meV_per_atom": 239, "cohesive_energy_eV_per_atom": 4.86, "band_gap_eV": 3.85, "gap_is_direct": true, "least_direct_gap_eV": 3.85, "density_g_per_cm3": 1.25, "volume_Å3_per_atom": 9.23, "magnetic_order": "none", "covalent_groups_of_non_metals_per_formula_unit": {"C9H17B10NO": 1}, "dimensions_of_bonding": 0, "is_polar": false, "nearest_neighbours_Å": {"H–N": 1.01, "C–H": 1.08, "H–B": 1.18, "C–O": 1.22, "C–C": 1.39}, "neighbours": {"C1": "2 C at 1.52 and 1.62 Å and 4 B (2 at 1.70 and 2 at 1.72 Å)", "C2": "1 O at 1.22 Å, 1 N at 1.35 Å (O–C–N 126°) and 1 C at 1.52 Å", "C3": "1 H at 1.08 Å, 1 C at 1.62 Å and 4 B (2 at 1.69 and 2 at 1.71 Å)", "C4, C6, C7, C8 and C9": "1 H at 1.08 to 1.09 Å and 2 C at 1.39 to 1.40 Å (C–C–C 119 to 121°)", "C5": "2 C at 1.39 and 1.40 Å and 1 N at 1.41 Å", "H1, H2, H6, H7, H8, H9, H10, H13, H15 and H17": "1 B at 1.18 to 1.19 Å", "H3": "1 N at 1.01 Å", "H4, H5, H11, H12, H14 and H16": "1 C at 1.08 to 1.09 Å", "B1, B3, B7 and B10": "1 H at 1.18 to 1.19 Å and 5 B at 1.76 to 1.79 Å", "B2, B4, B6 and B9": "1 H at 1.18 to 1.19 Å, 1 C at 1.69 to 1.70 Å and 4 B at 1.77 to 1.78 Å", "B5 and B8": "1 H at 1.18 Å, 2 C at 1.71 to 1.72 Å and 3 B at 1.76 to 1.78 Å", "O": "1 C at 1.22 Å", "N": "1 H at 1.01 Å and 2 C at 1.35 and 1.41 Å (C–N–C 127°)"}, "lowest_mixture_of_other_formulas": [{"formula": "CH4", "space_group": "I-43m", "share_of_atoms": 0.559, "formation_energy_eV_per_atom": -0.258, "structure_is_from": "the Materials Project"}, {"formula": "B6O", "space_group": "R-3m", "share_of_atoms": 0.184, "formation_energy_eV_per_atom": -0.763, "structure_is_from": "the Materials Project"}, {"formula": "C", "share_of_atoms": 0.105}, {"formula": "B4C", "space_group": "Cm", "share_of_atoms": 0.099, "formation_energy_eV_per_atom": -0.13, "structure_is_from": "the Materials Project"}, {"formula": "BN", "space_group": "P6_3/mmc", "share_of_atoms": 0.053, "formation_energy_eV_per_atom": -1.409, "structure_is_from": "the Materials Project"}], "energy_above_that_mixture_meV_per_atom": 239}, "structure": {"cell": {"a": 6.942, "b": 9.495, "c": 12.169, "alpha": 104.86, "beta": 105.31, "gamma": 104.8}, "sites": [["C", "2i", 0.0296, 0.4778, 0.2614], ["C", "2i", 0.0415, 0.3943, 0.6764], ["C", "2i", 0.1383, 0.3978, 0.3514], ["C", "2i", 0.2134, 0.1382, 0.6067], ["C", "2i", 0.2355, 0.2205, 0.7247], ["C", "2i", 0.328, 0.0393, 0.5891], ["C", "2i", 0.3698, 0.2021, 0.8236], ["C", "2i", 0.4648, 0.0223, 0.6871], ["C", "2i", 0.4842, 0.1037, 0.8045], ["H", "2i", 0.0579, 0.1213, 0.3358], ["H", "2i", 0.0521, 0.2439, 0.9626], ["H", "2i", 0.1367, 0.3642, 0.8378], ["H", "2i", 0.1085, 0.1516, 0.5303], ["H", "2i", 0.1461, 0.4436, 0.4442], ["H", "2i", 0.1536, 0.5907, 0.1194], ["H", "2i", 0.2161, 0.952, 0.9324], ["H", "2i", 0.2677, 0.6378, 0.937], ["H", "2i", 0.2564, 0.7157, 0.7122], ["H", "2i", 0.2605, 0.0972, 0.1345], ["H", "2i", 0.3085, 0.9744, 0.497], ["H", "2i", 0.3846, 0.2651, 0.9152], ["H", "2i", 0.4082, 0.6449, 0.3757], ["H", "2i", 0.4117, 0.9097, 0.1181], ["H", "2i", 0.4816, 0.3516, 0.393], ["H", "2i", 0.4464, 0.0552, 0.3274], ["H", "2i", 0.4911, 0.4311, 0.1606], ["B", "2i", 0.0804, 0.8306, 0.8719], ["B", "2i", 0.0783, 0.2058, 0.28], ["B", "2i", 0.078, 0.2856, 0.068], ["B", "2i", 0.1131, 0.6542, 0.8804], ["B", "2i", 0.1154, 0.7054, 0.7499], ["B", "2i", 0.1404, 0.4835, 0.1531], ["B", "2i", 0.1972, 0.1992, 0.1674], ["B", "2i", 0.2999, 0.5201, 0.3051], ["B", "2i", 0.3323, 0.3438, 0.3139], ["B", "2i", 0.3334, 0.3939, 0.1829], ["O", "2i", 0.0202, 0.3644, 0.5694], ["N", "2i", 0.1276, 0.3251, 0.7504]], "relaxed_in": "r²SCAN+rVV10", "before_relaxation": {"source": "a measured one from the Crystallography Open Database", "space_group": "P-1", "cell": {"a": 7.111, "b": 9.652, "c": 12.418, "alpha": 104.92, "beta": 104.86, "gamma": 103.26}, "sites": [["C", "2i", 0.0223, 0.4772, 0.2607], ["C", "2i", 0.0572, 0.4006, 0.6798], ["C", "2i", 0.1296, 0.3969, 0.3479], ["C", "2i", 0.2185, 0.1414, 0.6089], ["C", "2i", 0.2402, 0.2213, 0.7229], ["C", "2i", 0.3272, 0.04, 0.5917], ["C", "2i", 0.3678, 0.2009, 0.8171], ["C", "2i", 0.4565, 0.0207, 0.6848], ["C", "2i", 0.4764, 0.1007, 0.7983], ["H", "2i", 0.0658, 0.1215, 0.3159], ["H", "2i", 0.0725, 0.2604, 0.9797], ["H", "2i", 0.1196, 0.348, 0.8172], ["H", "2i", 0.1329, 0.1551, 0.5447], ["H", "2i", 0.1428, 0.4326, 0.4419], ["H", "2i", 0.1475, 0.5768, 0.1171], ["H", "2i", 0.1764, 0.9312, 0.9282], ["H", "2i", 0.2453, 0.6458, 0.9393], ["H", "2i", 0.2509, 0.7338, 0.7307], ["H", "2i", 0.271, 0.1213, 0.1398], ["H", "2i", 0.3117, 0.984, 0.515], ["H", "2i", 0.3811, 0.2548, 0.8939], ["H", "2i", 0.3965, 0.6302, 0.3618], ["H", "2i", 0.4372, 0.9127, 0.1377], ["H", "2i", 0.4629, 0.3457, 0.3754], ["H", "2i", 0.4695, 0.0461, 0.3284], ["H", "2i", 0.4686, 0.4341, 0.1651], ["B", "2i", 0.0639, 0.8207, 0.8709], ["B", "2i", 0.0829, 0.211, 0.276], ["B", "2i", 0.0871, 0.296, 0.0738], ["B", "2i", 0.1051, 0.649, 0.8781], ["B", "2i", 0.11, 0.7029, 0.7526], ["B", "2i", 0.1337, 0.4864, 0.1563], ["B", "2i", 0.2065, 0.2113, 0.1702], ["B", "2i", 0.2849, 0.5195, 0.304], ["B", "2i", 0.324, 0.3469, 0.3118], ["B", "2i", 0.3271, 0.4006, 0.1858], ["O", "2i", 0.0476, 0.3771, 0.5781], ["N", "2i", 0.1348, 0.3281, 0.7489]]}}, "measured": ["Measured at 293 K: a = 7.111 Å, b = 9.652 Å, c = 12.418 Å, α = 104.92°, β = 104.86° and γ = 103.26° (Nie et al., Dalton transactions, 2014; COD 7029307). The relaxed volume is 7.1% smaller. In the measured cell, the relaxed fractional coordinates put every atom but H within 0.19 Å of its measured place, and every H within 0.29 Å. A measured place of H is often rough, above all where it was found with X-rays, which hardly see H and put it too near the atom that it is bonded to."], "notes_on_the_results": {"notes": ["DFT reaches this structure both by itself and after a learned potential has taken the relaxation's first steps. No distortion of lower symmetry was looked for, except any that an order of spins or orbitals brings, so the crystal may be unstable against one.", "Its volume ends 7% smaller than in the measured structure from which it began. The calculation leaves out thermal and zero-point expansion.", "The strongest bonds, judged by their lengths, form separate C₉H₁₇B₁₀ON groups, and the shortest contact between those is H–O at 2.15 Å. Between atoms other than H it is C–O at 3.04 Å.", "No moments survive from a start with parallel spins.", "The band gap is direct, at Γ. The valence bands are as high at the zone-boundary point k = (0, 0, 0.5), to within 0.01 eV. Here k is in the reciprocal axes of the conventional cell."]}, "run_times": {"relaxation_and_ground_state": ["The learned potential PET-MAD, first guess at the structure, which DFT may not use (76 atoms): 34 s on 4 vCPUs (Intel Xeon).", "r²SCAN+rVV10 single point, 2 runs (76 atoms, 18 k-points, spin-polarised): 20 to 21 s each on 16 vCPUs (Intel Xeon).", "r²SCAN+rVV10 relaxation, 4 runs (76 atoms): from 18 s (18 k-points, 2 steps) to 54 s (18 k-points, 13 steps) on 16 vCPUs (Intel Xeon), summing to 2.3 min.", "r²SCAN+rVV10 single point with band energies, 2 runs (76 atoms, 18 k-points): 21 s (bands at 29 k-points) and 36 s (bands at 89 k-points) on 16 vCPUs (Intel Xeon).", "Together these used 66 vCPU-minutes."]}}